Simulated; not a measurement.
{"formula": "U3NbSb5", "space_group": "P6_3/mcm", "property": "orbital make-up of the electronic states", "method": {"name": "r²SCAN+rVV10, with Löwdin's projections of the states", "program": "our DFT code", "known_error": "In our tests on 61 crystals, our DFT code and VASP agreed within 0.05 eV on a centre and 1 point on a share nine times in ten, but another choice of orbitals often changes a share by 10 to 60% of itself, and typically moves a centre by 0.1 eV, or by 0.3 for an early metal's d and 0.7 for a metal's p."}, "notes": ["Our DFT code projects the states on free atoms' orbitals, made orthogonal by Löwdin's method, and our own script averages over energy, so counts and shares are approximate.", "A shell's centre is the mean energy of the middle 80% of its filled states, over all its element's atoms, and its marks are the means around their 10% and 90% points. Its count includes its share of the bonds, so a formally empty shell has one too.", "Energies are from the Fermi level, and states are counted down to −12 eV, or −17 for U 6d, Nb 4d, Sb 5s and Sb 5p. A shell may have gaps between its marks, so its centre is a mean and needn't be a level. Weight in a distant band can pull a mark far out, and the centre too.", "In reality the 5f states of U are much changed by spin–orbit coupling and by correlation, which are left out, so their figures are only a rough guide.", "Densities of states are of both spins, and are converged to about 5%, except beside narrow peaks and in dips. Those at the Fermi level are averaged over about 0.1 eV, so beside a steep edge they take in its tail.", "The rest of the states lies in shells that aren't named, such as most elements' outer s, or in no orbital, as between the atoms. Most metals' empty p shells aren't projected on, so their neighbours' counts and shares take in part of that weight.", "The d shell of U is wide enough to take in part of the neighbours' states, so its weight in the filled states and at the Fermi level can be too high.", "These states are calculated without spin–orbit coupling, which would split Sb 5p.", "The remaining notes are on the crystal's structure and ground state.", "A partly filled 5f shell has several states in r²SCAN, and a calculation can end in one that is up to 0.1 eV per atom above the lowest, with another gap and another ranking of the magnetic orders. In our tests, r²SCAN's volumes for metals with moments on uranium ran from 4% too small to 7% too large.", "DFT can miss strong correlation in the 5f bands of uranium, so the real states at the Fermi level may be quite different.", "r²SCAN+rVV10 can give a metal moments that are too large, or that the real one lacks, and can choose the wrong order."], "caution": "The crystal's structure or ground state is in some doubt; see the notes after the results.", "structure": {"cell": {"a": 9.243, "c": 6.129}, "sites": [["U", "6g", 0.3834, 0, 0.25], ["Nb", "2b", 0, 0, 0], ["Sb", "4d", "1/3", "2/3", 0], ["Sb", "6g", 0.7354, 0, 0.25]], "relaxed_in": "r²SCAN+rVV10", "starting_structure": "a calculated one from the Materials Project"}, "values": {"filled_shells": {"U 6d": {"electrons_per_atom": 2.6, "centre_eV": null, "lower_mark_eV": null, "upper_mark_eV": -0.9}, "U 5f": {"electrons_per_atom": 3.1, "centre_eV": -0.83, "lower_mark_eV": -2.2, "upper_mark_eV": -0.3}, "Nb 4d": {"electrons_per_atom": 4.3, "centre_eV": -2.53, "lower_mark_eV": -5.9, "upper_mark_eV": -0.5}, "Sb 5s": {"electrons_per_atom": 1.4, "centre_eV": -9.77, "lower_mark_eV": -11.0, "upper_mark_eV": -6.5}, "Sb 5p": {"electrons_per_atom": 3.3, "centre_eV": -3.15, "lower_mark_eV": -5.3, "upper_mark_eV": -1.2}}, "states_at_the_fermi_level_per_eV_per_atom": 0.6, "mean_states_per_eV_per_atom_in_ranges_from_the_fermi_level": {"−1.5 to 0 eV": 0.92, "−0.3 to 0 eV": 0.67, "0 to 0.3 eV": 0.77, "0 to 1.5 eV": 1.43}, "shares_at_the_fermi_level_percent": {"U 5f": 45, "Nb 4d": 20, "Sb 5p": 18, "U 6d": 14, "Sb 5s": 1, "the rest": 3}, "states_at_the_fermi_level_per_eV_per_atom_of_its_element": {"U 6d": 0.25, "U 5f": 0.81, "Nb 4d": 1.06, "Sb 5s": 0.013, "Sb 5p": 0.19}}, "ground_state": {"method": "r²SCAN+rVV10", "program": "our DFT code", "energy_above_hull_meV_per_atom": 0, "magnetic_order": "antiferromagnetic"}, "notes_on_the_results": {"notes": ["Part of U 6d lies far down, among the s bands, which pull its lower mark down to −9.6 eV, and can pull its centre too, which comes out at −3.68 eV, so neither is given as a value.", "Within 1.5 eV of the Fermi level the density of states, per eV and atom and averaged over about 0.1 eV, is highest (2.30) at the upper end of that range. Within 1.5 eV of the Fermi level it is lowest (0.56) at −1.20 eV.", "The remaining notes are on the crystal's structure and ground state.", "The ground state's moments on uranium are the spins alone, without the orbital moments that spin–orbit coupling brings. The real moments on uranium, and their order, may be quite different, and in many such metals they vanish.", "In its magnetic order, a distortion strains the crystal by up to 0.2% and shifts atoms by up to 0.03 Å, which is averaged out in the structure that is given.", "Spin–orbit coupling takes the ground state's density of states at the Fermi level from 0.60 to 0.73 per eV per atom."]}, "run_times": {"this_property": ["Our DFT code, r²SCAN+rVV10 single point with density of states (36 atoms, 72 k-points, 385-point k-mesh for the density of states, spin-polarised): 44 min on 16 vCPUs (AMD EPYC)."]}}